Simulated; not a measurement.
{"material": "CuPd(110) on NbB(010) (CrB structure)", "family": "metal films on borides", "design": {"metal": "CuPd(110)", "substrate": "NbB(010)"}, "interface": "CuPd(110) on NbB(010) (CrB structure)", "metal_structure": "caesium chloride", "model": "A clean film on a clean face, at 0 K. It is strained to a common cell with at least six of its atoms to a layer, and never to a smaller one or a multiple of that, even where the two lattices match, so it usually meets the face at many different sites. The work of adhesion is the work to part them, or twice the metal's surface energy if that is less. The contact angle follows from it by the Young–Dupré equation.", "method": "r²SCAN+rVV10 with PAW at 450 eV, in the DFT code. The learned potential PET-MAD searched for the face's reconstruction and the film's placing, and DFT relaxed the lowest that it found, with the ceramic's lower half held and the film's outer layers rigid. There is no dipole correction. Each material's crystal and surface energy, and an insulator's band edges, were calculated once beforehand, and aren't among this design's timed runs.", "check_against_measurements": {"summary": "The work of adhesion was compared with published wetting, mostly read at second hand (Samsonov 1973, Passerone 2006 and 2007, and others). Nearly all is of liquid drops, whose works were divided by 0.78, the median ratio of the liquids' measured tensions to the calculated surface energies. On 18 pairs, changes were 1.21 J/m² off, against 1.36 for predicting none. All 18 were calculated to wet fully, though 13 were measured at over 90°, perhaps on oxidised faces. Each value is then twice the metal's surface energy, whatever the substrate. With one disputed pair, Cu on TiB₂, the method is no better than predicting no change. The height is unchecked. Those pairs are all on TiB₂, ZrB₂ and HfB₂, so the other borides are unchecked, as are films of Sb, Bi and compounds.", "properties": {"work of adhesion": {"bar": "missed, with an error in a change of 1.21 J/m² where at most 0.45 was allowed, and 55% of signs right where 80% were needed", "least_change_taken_as_resolved": "1.3 J/m²"}}}, "warnings": ["The film is perfectly ordered, and none of its elements is let gather at a face. Its contact angle is only formal."], "work_of_adhesion_J_per_m2": 3.9, "work_to_part_J_per_m2": 4.23, "work_to_part_before_sides_relax_J_per_m2": 4.48, "work_to_part_by_PET_MAD_J_per_m2": 3.62, "given_back_as_sides_relax_J_per_m2": {"film": 0.17, "ceramic": 0.09}, "contact_angle_degrees": 0, "metal_surface_energy_J_per_m2": 1.95, "ceramic_surface_energy_mean_of_both_faces_J_per_m2": 3.72, "first_layer_above_highest_ceramic_atom_angstrom": 2.21, "first_layer_to_nearest_ceramic_atom": {"Cu–Nb": {"least_angstrom": 2.53, "mean_angstrom": 2.64, "film_atoms": 5, "film_atoms_near_the_least": 5, "near_means_within_angstrom": 0.35}, "Cu–B": {"least_angstrom": 3.01, "mean_angstrom": 3.36, "film_atoms": 5, "film_atoms_near_the_least": 2, "near_means_within_angstrom": 0.35}, "Pd–Nb": {"least_angstrom": 2.52, "mean_angstrom": 2.61, "film_atoms": 5, "film_atoms_near_the_least": 5, "near_means_within_angstrom": 0.35}, "Pd–B": {"least_angstrom": 2.6, "mean_angstrom": 3.28, "film_atoms": 5, "film_atoms_near_the_least": 1, "near_means_within_angstrom": 0.35}}, "in_the_top_angstrom_of_a_cell_of_the_bare_face": "1 Nb and 1 B", "area_angstrom2": 62.5, "film_principal_strains": [0.0264, -0.0211], "angle_as_laid_between_film_shortest_in_plane_bond_and_face_shortest_repeat_degrees": 7.4, "k_mesh": [4, 3, 1], "crystals": ["NbB is indexed in Cmcm, with a = 3.293 Å, b = 8.729 Å, c = 3.163 Å, as DFT relaxed it. It started from the Crystallography Open Database's entry 1511254, which PET-MAD relaxed first.", "CuPd is indexed in Pm-3m, with a = 2.966 Å, as DFT relaxed it. It started from the Crystallography Open Database's entry 9008813, which PET-MAD relaxed first."], "structure_relaxed_by_PET_MAD": {"cell_angstrom": [[-3.293, 6.326, 0.0], [-6.586, -6.326, 0.0], [0.0, 0.0, 26.548]], "elements": ["Nb", "Nb", "Nb", "Nb", "Nb", "Nb", "B", "B", "B", "B", "B", "B", "B", "B", "B", "B", "B", "B", "Nb", "Nb", "Nb", "Nb", "Nb", "Nb", "Nb", "Nb", "Nb", "Nb", "Nb", "Nb", "B", "B", "B", "B", "B", "B", "B", "B", "B", "B", "B", "B", "Nb", "Nb", "Nb", "Nb", "Nb", "Nb", "Pd", "Pd", "Pd", "Pd", "Pd", "Cu", "Cu", "Cu", "Cu", "Cu", "Pd", "Pd", "Pd", "Pd", "Pd", "Cu", "Cu", "Cu", "Cu", "Cu", "Pd", "Pd", "Pd", "Pd", "Pd", "Cu", "Cu", "Cu", "Cu", "Cu", "Pd", "Pd", "Pd", "Pd", "Pd", "Cu", "Cu", "Cu", "Cu", "Cu"], "positions_angstrom": [[-3.293, -0.792, 5.5], [-6.586, -0.792, 5.5], [-6.586, -3.955, 5.5], [-3.293, 2.371, 5.5], [-6.586, 2.371, 5.5], [-3.293, 5.534, 5.5], [-4.94, -2.373, 6.255], [-8.233, -2.373, 6.255], [-1.647, 0.79, 6.255], [-4.94, 0.79, 6.255], [-8.233, 0.79, 6.255], [-4.94, 3.953, 6.255], [-4.939, -0.791, 7.205], [-8.232, -0.791, 7.205], [-1.646, 2.372, 7.205], [-4.939, 2.372, 7.205], [-4.939, -3.954, 7.205], [-1.646, -0.791, 7.205], [-3.293, -2.372, 7.985], [-6.586, -2.372, 7.985], [-6.586, -5.535, 7.985], [-3.293, 0.791, 7.985], [-6.586, 0.791, 7.985], [-3.293, 3.954, 7.985], [-4.929, -0.798, 9.84], [-8.234, -0.791, 9.829], [-1.646, 2.376, 9.836], [-4.94, 2.376, 9.824], [-4.942, -3.959, 9.834], [-1.657, -0.78, 9.845], [-3.298, -2.374, 10.631], [-6.583, -2.381, 10.625], [-6.591, -5.53, 10.64], [-3.296, 0.796, 10.631], [-6.577, 0.784, 10.603], [-3.296, 3.965, 10.611], [-3.298, -0.79, 11.606], [-6.57, -0.815, 11.538], [-6.587, -3.958, 11.556], [-3.296, 2.389, 11.545], [-6.585, 2.359, 11.549], [-3.303, 5.554, 11.554], [-4.931, -2.43, 12.414], [-8.248, -2.349, 12.414], [-1.673, 0.847, 12.429], [-4.954, 0.81, 12.393], [-8.189, 0.754, 12.408], [-4.926, 3.945, 12.389], [-9.379, 6.712, 14.68], [-8.702, 1.735, 14.713], [-10.528, -2.185, 14.739], [-11.246, 2.837, 14.722], [-6.636, 5.472, 14.097], [-6.348, 2.929, 14.535], [-8.995, 4.26, 14.811], [-10.918, 0.303, 14.83], [-8.315, -0.86, 14.703], [-13.554, 1.633, 14.62], [-5.103, 2.138, 16.762], [-7.701, 3.382, 16.827], [-9.684, -0.421, 16.881], [-10.378, 4.659, 16.875], [-12.36, 0.868, 16.837], [-7.415, 0.861, 16.834], [-10.033, 2.118, 16.876], [-12.071, -1.632, 16.71], [-12.654, 3.373, 16.862], [-8.008, 5.903, 16.72], [-9.394, 6.511, 18.95], [-8.735, 1.451, 18.95], [-10.711, -2.345, 18.95], [-11.369, 2.716, 18.95], [-6.759, 5.246, 18.95], [-6.43, 2.716, 18.95], [-9.064, 3.981, 18.95], [-11.04, 0.185, 18.95], [-8.406, -1.08, 18.95], [-13.674, 1.451, 18.95], [-5.113, 2.083, 21.048], [-7.747, 3.348, 21.048], [-9.723, -0.447, 21.048], [-10.382, 4.614, 21.048], [-12.357, 0.818, 21.048], [-7.418, 0.818, 21.048], [-10.052, 2.083, 21.048], [-12.028, -1.712, 21.048], [-12.686, 3.348, 21.048], [-8.076, 5.879, 21.048]]}, "structure_relaxed_by_DFT": {"cell_angstrom": [[-3.293, 6.326, 0.0], [-6.586, -6.326, 0.0], [0.0, 0.0, 26.548]], "elements": ["Nb", "Nb", "Nb", "Nb", "Nb", "Nb", "B", "B", "B", "B", "B", "B", "B", "B", "B", "B", "B", "B", "Nb", "Nb", "Nb", "Nb", "Nb", "Nb", "Nb", "Nb", "Nb", "Nb", "Nb", "Nb", "B", "B", "B", "B", "B", "B", "B", "B", "B", "B", "B", "B", "Nb", "Nb", "Nb", "Nb", "Nb", "Nb", "Pd", "Pd", "Pd", "Pd", "Pd", "Cu", "Cu", "Cu", "Cu", "Cu", "Pd", "Pd", "Pd", "Pd", "Pd", "Cu", "Cu", "Cu", "Cu", "Cu", "Pd", "Pd", "Pd", "Pd", "Pd", "Cu", "Cu", "Cu", "Cu", "Cu", "Pd", "Pd", "Pd", "Pd", "Pd", "Cu", "Cu", "Cu", "Cu", "Cu"], "positions_angstrom": [[-3.293, -0.792, 5.5], [-6.586, -0.792, 5.5], [-6.586, -3.955, 5.5], [-3.293, 2.371, 5.5], [-6.586, 2.371, 5.5], [-3.293, 5.534, 5.5], [-4.94, -2.373, 6.255], [-8.233, -2.373, 6.255], [-1.647, 0.79, 6.255], [-4.94, 0.79, 6.255], [-8.233, 0.79, 6.255], [-4.94, 3.953, 6.255], [-4.939, -0.791, 7.205], [-8.232, -0.791, 7.205], [-1.646, 2.372, 7.205], [-4.939, 2.372, 7.205], [-4.939, -3.954, 7.205], [-1.646, -0.791, 7.205], [-3.293, -2.372, 7.985], [-6.586, -2.372, 7.985], [-6.586, -5.535, 7.985], [-3.293, 0.791, 7.985], [-6.586, 0.791, 7.985], [-3.293, 3.954, 7.985], [-4.933, -0.803, 9.874], [-8.233, -0.794, 9.858], [-1.646, 2.374, 9.863], [-4.939, 2.373, 9.856], [-4.943, -3.961, 9.863], [-1.654, -0.779, 9.877], [-3.289, -2.374, 10.638], [-6.585, -2.379, 10.627], [-6.588, -5.534, 10.643], [-3.303, 0.792, 10.638], [-6.582, 0.782, 10.614], [-3.292, 3.962, 10.622], [-3.297, -0.791, 11.617], [-6.58, -0.808, 11.547], [-6.589, -3.958, 11.547], [-3.294, 2.383, 11.547], [-6.585, 2.364, 11.552], [-3.295, 5.548, 11.557], [-4.917, -2.435, 12.41], [-8.233, -2.344, 12.431], [-1.684, 0.854, 12.423], [-4.963, 0.806, 12.41], [-8.21, 0.749, 12.426], [-4.926, 3.943, 12.408], [-9.391, 6.679, 14.668], [-8.691, 1.741, 14.702], [-10.545, -2.169, 14.727], [-11.269, 2.83, 14.71], [-6.635, 5.466, 14.212], [-6.35, 2.887, 14.503], [-9.044, 4.237, 14.774], [-10.855, 0.316, 14.792], [-8.334, -0.863, 14.713], [-13.565, 1.657, 14.596], [-5.107, 2.13, 16.71], [-7.702, 3.392, 16.762], [-9.699, -0.432, 16.846], [-10.38, 4.659, 16.826], [-12.365, 0.85, 16.753], [-7.425, 0.866, 16.801], [-10.04, 2.109, 16.842], [-12.073, -1.648, 16.69], [-12.658, 3.357, 16.824], [-8.017, 5.901, 16.692], [-9.392, 6.521, 18.884], [-8.734, 1.46, 18.884], [-10.71, -2.336, 18.884], [-11.368, 2.725, 18.884], [-6.758, 5.255, 18.884], [-6.428, 2.725, 18.884], [-9.063, 3.99, 18.884], [-11.039, 0.195, 18.884], [-8.404, -1.071, 18.884], [-13.673, 1.46, 18.884], [-5.111, 2.092, 20.981], [-7.746, 3.358, 20.981], [-9.722, -0.438, 20.981], [-10.38, 4.623, 20.981], [-12.356, 0.827, 20.981], [-7.416, 0.827, 20.981], [-10.051, 2.092, 20.981], [-12.027, -1.703, 20.981], [-12.685, 3.358, 20.981], [-8.075, 5.888, 20.981]]}, "work_of_adhesion_is_capped": "The calculated work to part is larger than the metal's own work of cohesion, so the work of adhesion is the latter. The work to part is the interface's, and a margin of under about 0.1 J/m² doesn't settle which would break first.", "run_times": ["search of a film's placings with PET-MAD (88 atoms): 66 s on 16 vCPUs (AMD EPYC).", "r²SCAN+rVV10 relaxation of a slab, 5 runs (40 to 88 atoms): 36 to 332 s each on 16 vCPUs (AMD EPYC, Intel Xeon)."]}